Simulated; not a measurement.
{"formula": "TaTe4", "space_group": "P4/ncc", "property": "band gap", "method": {"name": "HSE06, without phonons or spin–orbit coupling", "program": "dft", "known_error": "In our tests HSE06 closed several narrow gaps, of up to 0.3 eV, and an optical one of 0.75 eV. A zero can also be false where the real crystal has a lower symmetry."}, "notes": ["The calculation keeps the crystal's symmetry, so it could miss a gap that needs orbitals or charges to order, or atoms to pair."], "structure": {"origin_choice": 2, "cell": {"a": 9.272, "c": 20.661}, "sites": [["Ta", "4c", 0.25, 0.25, 0.0684], ["Ta", "4c", 0.25, 0.25, 0.2642], ["Ta", "4c", 0.25, 0.25, 0.4152], ["Te", "16g", 0.0062, 0.1652, 0.3354], ["Te", "16g", 0.0112, 0.1572, 0.9967], ["Te", "16g", 0.0355, 0.1533, 0.6662]], "relaxed_in": "r²SCAN+rVV10", "starting_structure": "a calculated one from the Materials Project"}, "values": {"band_gap_eV": 0.0, "band_gap_with_spin_orbit_eV": null}, "measured": ["Measured on TaTe4 (phase not stated): band gap 0 eV (metallic, no gap).", "Measured on TaTe4 (P4/mcc): band gap 0 eV (metallic, no gap)."], "ground_state": {"method": "r²SCAN+rVV10", "program": "dft", "energy_above_hull_meV_per_atom": 0, "band_gap_eV": 0.0, "band_gap_with_spin_orbit_eV": 0.0, "magnetic_order": "none"}, "notes_on_the_results": {"notes": ["HSE06 with spin–orbit coupling wasn't run, since it would probably need more memory than a run is given here."]}, "run_times": {"this_property": ["HSE06 single point with band energies (60 atoms, 4 k-points, bands at 3 k-points): 46 min on 32 vCPUs (AMD EPYC).", "HSE06 single point (60 atoms, 4 k-points): 13 min on 32 vCPUs (AMD EPYC).", "Together these used 31 vCPU-hours."]}}